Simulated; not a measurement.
{"formula": "VPd3Pt4", "space_group": "I4/mmm", "property": "electric field gradients and quadrupole couplings", "method": {"name": "r²SCAN", "program": "our DFT code", "known_error": "These runs use our DFT code's usual PAW data, as the ground state did."}, "notes": ["The gradients are for atoms at rest. Vzz is the tensor's principal value of largest size. A coupling is the size of eQVzz/h, for the isotope's tabulated quadrupole moment Q (Stone, IAEA, INDC(NDS)-0833, 2021). A site's number counts its element's sites in the structure's order.", "Spin–orbit coupling is left out, which can move the gradients at and beside Pt. In our tests it moved some heavy elements' by next to nothing, and Bi's in Bi₂Se₃ by over half.", "We haven't compared a gradient at Pt with measurement, so the known error doesn't cover it.", "The gradients are those of the magnetic state, whose order, uneven filling of the orbitals or slight distortion can give a site a gradient or an asymmetry that the structure's symmetry forbids. Where it makes a site's atoms differ, the largest is given. An NQR line leaves out the hyperfine field of that order, which would split it.", "The remaining notes are on the crystal's structure and ground state.", "r²SCAN can give a metal moments that are too large, or that the real one lacks, and can choose the wrong order."], "caution": "Some of these results are doubtful; see the notes after them.", "values": {"sites": {"V": {"Vzz_1e21_V_per_m2": 1.32, "asymmetry": 0.14, "isotope": "51V", "quadrupole_coupling_size_MHz": 1.66, "highest_NQR_line_MHz": 0.356}, "Pd1": {"Vzz_1e21_V_per_m2": -4.4, "asymmetry": 0.03, "isotope": "105Pd", "quadrupole_coupling_size_MHz": 70.3, "highest_NQR_line_MHz": 21.1}, "Pd2": {"Vzz_1e21_V_per_m2": 0.36, "asymmetry": 0.46, "isotope": "105Pd", "quadrupole_coupling_size_MHz": 5.71, "highest_NQR_line_MHz": 1.65}, "Pt": {"Vzz_1e21_V_per_m2": -5.57, "asymmetry": 0.21, "Vzz_axis": "at right angles to c"}}}, "structure": {"cell": {"a": 3.896, "c": 15.641}, "sites": [["V", "2a", 0, 0, 0], ["Pd", "2b", 0, 0, 0.5], ["Pd", "4e", 0, 0, 0.2517], ["Pt", "8g", 0, 0.5, 0.1196]], "relaxed_in": "r²SCAN", "starting_structure": "a calculated one from the Alexandria database"}, "ground_state": {"method": "r²SCAN", "program": "our DFT code", "energy_above_hull_meV_per_atom": 9, "magnetic_order": "antiferromagnetic"}, "notes_on_the_results": {"notes": ["By Löwdin's projections in our DFT code, Pt's d orbitals hold 8.97 electrons, and dxy + dx²−y² − (dxz + dyz)/2 − dz² is +0.01, with z along the axis of Vzz. These counts move charge from anions to cations, so they compare only between sites with like neighbours, and to about 0.03 electron. A positive imbalance makes Vzz more positive, but uneven p orbitals, which aren't counted, often outweigh it.", "The gradient at Pd1, Pd2 and Pt is what is left of large parts that cancel. In our repeats of gradients over 0.3 × 10²¹ V/m² that passed our other checks, our DFT code's and VASP's sizes differed by over a quarter at 3 of 36 sites of Pd.", "At V, Pd1 and Pd2, a coarser mesh of k-points may change the gradient by up to a quarter, or by 0.04 × 10²¹ V/m² where it is small.", "The remaining notes are on the crystal's structure and ground state.", "Another structure of this formula, one built by analogy with a form of Pd₃Pt₄Cu, in space group C2/m, lies 8 meV per atom below the crystal."]}, "run_times": {"this_property": ["Our DFT code, r²SCAN single point with electric field gradients (16 atoms, 768 k-points, spin-polarised): 6.7 min on 16 vCPUs (Intel Xeon).", "Our DFT code, r²SCAN single point with electric field gradients on a coarser k-mesh as a check (16 atoms, 400 k-points, spin-polarised): 76 s on 16 vCPUs (Intel Xeon).", "Our DFT code, r²SCAN single point (16 atoms, 400 k-points, spin-polarised): 2.1 min on 16 vCPUs (AMD EPYC).", "Together these used 2.7 vCPU-hours."]}}